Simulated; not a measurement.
{"series": "SiH2I2* → SiHI2* + H* on NiSi₂(111)", "what_changes": "the layer that covers the face", "about": "These values are gathered from the members' own records, and the series may have further members that aren't given here. A pair of members is compared in the methods that have both. The methods disagree on it if two put it in opposite orders, each by more than any stated margin, and it's otherwise too close to tell if one is within that margin. Signs are counted likewise. A percentage is null where the mean size is within the margin. Agreement between methods doesn't show that they're right.", "quantities": [{"quantity": "the top above the free molecule, in eV", "methods_and_checks": ["Plane-wave PAW DFT. rev-vdW-DF2 made the structures and vibrations, from starts that learned potentials proposed, and r²SCAN+rVV10, optB88-vdW and RPBE are single points on those structures. optB88-vdW is close kin to rev-vdW-DF2, so their agreement shows little. RPBE has no dispersion, so it binds large fragments too weakly, to the slab and to each other. A star marks what is adsorbed. Energies are electronic, with no zero-point energy unless they say so. PET-MAD ran with D3 dispersion. A covered cell keeps its whole layer, and no barrier to getting through that is counted. Against 15 barriers of small molecules on Ru, Rh, Ir and NiAl, derived from measurements (three are those of functionals that match molecular beams, one of them RPBE), the mean absolute error was 0.41 eV (46% of the mean size) in rev-vdW-DF2, 0.50 (55%) in r²SCAN+rVV10, 0.35 (39%) in optB88-vdW and 0.16 (18%) in RPBE. On average rev-vdW-DF2 put the 7 from the gas 0.56 eV (77%) too low, the 5 splittings on the surface 0.29 eV (31%) too low and the 3 recombinations 0.28 eV (22%) too high. In rev-vdW-DF2, 29 differences between them of over 0.2 eV (0.87 on average) were 58% off, and 86% had the right sign. So rev-vdW-DF2 missed our pass mark (0.2 eV and 25%, with differences under 50% off and 85% right in sign). RPBE met it. Trends between faces are barely tested. No measured case had a halogen, a precursor or a large ligand, or was on Mo or a silicide. That check is of clean faces. Among spectators only two values were checked, water's binding among O on Ru and CO's barrier to burning among O on Rh (with 0.44 of a layer, against the measured 0.5), and the mean absolute error was 0.18 eV (20% of the mean size) in rev-vdW-DF2, 0.33 (37%) in r²SCAN+rVV10, 0.18 (21%) in optB88-vdW and 0.27 (30%) in RPBE. These are too few for a pass."], "members": [{"member": "none", "r²SCAN+rVV10": 0.23, "optB88-vdW": 0.06, "RPBE": 1.01}, {"member": "PF3*, 2 in the cell, or 1.7 a nm²", "note": "Its own record lists doubts.", "rev-vdW-DF2": 0.0, "r²SCAN+rVV10": -0.01, "optB88-vdW": -0.08, "RPBE": 0.96}, {"member": "CO*, 9 in the cell, or 7.8 a nm²", "note": "Its own record lists doubts. ", "r²SCAN+rVV10": 0.52, "optB88-vdW": 0.43, "RPBE": 1.37}, {"member": "Cl*, 10 in the cell, or 8.7 a nm²", "note": "Its own record lists doubts. ", "rev-vdW-DF2": 1.74, "r²SCAN+rVV10": 1.89, "optB88-vdW": 1.69, "RPBE": 3.48}, {"member": "Ni*, 18 in the cell, or 15.6 a nm²", "note": "Its own record lists doubts.", "rev-vdW-DF2": -2.58, "r²SCAN+rVV10": -2.99, "optB88-vdW": -2.36, "RPBE": -1.21}, {"member": "Si*, 18 in the cell, or 15.6 a nm²", "note": "On the lowest proposed path DFT couldn't converge this step's saddle, so the barrier is only an estimate, which may be too high or too low. Its own record lists doubts.", "rev-vdW-DF2": 0.04, "r²SCAN+rVV10": 0.11, "optB88-vdW": -0.02, "RPBE": 0.99}]}]}